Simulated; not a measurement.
{"formula": "NbBr5", "space_group": "P-1", "property": "an insulator's gap by self-consistent GW, the same whatever the starting functional", "method": {"name": "QSGW, starting from the crystal as relaxed in r²SCAN+rVV10", "program": "VASP 6.6.1; our DFT code", "as_run": ["QSGW, by VASP on top of our DFT code's G₀W₀, on the structure that r²SCAN+rVV10 relaxed in our DFT code, without spin–orbit coupling or phonons. Starting from HSE06, the levels and orbitals are iterated in both G and the screening."], "by_quantity": ["band gap, least direct gap: QSGW"], "in_general": "Quasiparticle self-consistent GW iterates the levels and orbitals until they reproduce themselves, so it doesn't depend on the starting functional. Its screening lacks the attraction between electrons and holes and is too weak, so its gaps were 0.55 eV wider than measured ones on average over 154 crystals (Großmann and colleagues, 2025). Spin–orbit coupling and phonons, which both narrow gaps, are left out. Our DFT code calculates the first step and VASP the further cycles. Our own scripts extrapolate the first step in plane waves and k-points, add the cycles' change, corrected for their coarse mesh, and interpolate onto denser bands."}, "notes": ["QSGW, by VASP on top of our DFT code's G₀W₀, on the structure that r²SCAN+rVV10 relaxed in our DFT code, without spin–orbit coupling or phonons. Starting from HSE06, the levels and orbitals are iterated in both G and the screening."], "values": {"band_gap_by_QSGW_in_eV": 3.57, "least_direct_gap_by_QSGW_in_eV": 3.65}, "structure": {"cell": {"a": 6.485, "b": 7.067, "c": 9.614, "alpha": 108.93, "beta": 90.89, "gamma": 116.15}, "sites": [["Nb", "2i", 0.1073, 0.2225, 0.2236], ["Br", "2i", 0.0763, 0.8139, 0.5621], ["Br", "2i", 0.1236, 0.6156, 0.8516], ["Br", "2i", 0.2479, 0.1873, 0.9547], ["Br", "2i", 0.3105, 0.0051, 0.2484], ["Br", "2i", 0.4559, 0.5861, 0.3348]], "relaxed_in": "r²SCAN+rVV10", "starting_structure": "a measured one from the Crystallography Open Database"}, "notes_on_the_results": {"notes": ["Band gap by QSGW: 3.57 eV, indirect, from a point near k = (0.13, −0.09, 0) to a point near k = (0.28, 0.19, −0.35). The least direct gap is 3.65 eV, at a point near k = (−0.18, 0.09, 0.05). Here k is in the reciprocal axes of the conventional cell.", "Between the two edge states HSE06 gives a gap of 2.40 eV, one step of GW from it gives 3.24 and QSGW gives 3.57."], "on_the_method": {"caveats": ["The numerical error is about ±0.16 eV, its largest part from the cycles' k-mesh."], "uncertainty_of_the_calculation": {"band gap": "0.16 eV"}}}, "run_times": {"this_calculation": ["Our DFT code, G₀W₀@HSE06 quasiparticle energies with their ground state (12 atoms, 8 k-points, 883 bands, 100 eV screening cutoff): 1.8 min on 4 vCPUs (AMD EPYC).", "Our DFT code, G₀W₀@HSE06 quasiparticle energies with their ground state (12 atoms, 18 k-points, 883 bands, 100 eV screening cutoff): 43 s on 16 vCPUs (AMD EPYC).", "Our DFT code, G₀W₀@r²SCAN quasiparticle energies with their ground state, 2 runs (12 atoms, 4 k-points): 25 s (883 bands, 100 eV screening cutoff) and 55 s (996 bands, 105 eV screening cutoff) on 4 vCPUs (AMD EPYC).", "Our DFT code, G₀W₀@r²SCAN quasiparticle energies with their ground state (12 atoms, 4 k-points, 1,867 bands, 165 eV screening cutoff): 49 s on 16 vCPUs (Intel Xeon).", "Our DFT code, G₀W₀@r²SCAN quasiparticle energies with their ground state (12 atoms, 4 k-points, 3,597 bands, 260 eV screening cutoff): 78 s on 60 vCPUs (AMD EPYC).", "Our DFT code, r²SCAN+rVV10 single point with band energies (12 atoms, 32 k-points, bands at 10 k-points): 8 s on 4 vCPUs (AMD EPYC)."]}}